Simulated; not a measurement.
{"what": "The passage of one Au atom through graphene with no defect.", "series": ["Metals through graphene with no defect (the metal changes)", "Au through graphene with no defect, under biaxial tension (the strain changes)", "Au through openings in graphene (the opening changes)", "Au through sheets with no defect (the sheet changes)"], "method": "Plane-wave PAW DFT in our DFT code, with a smooth cutoff about 420 eV, Gaussian smearing of 0.05 eV, a dipole correction and a search for lower electronic states at each minimum and top. Structures, and every value that names no other method, are from r²SCAN+rVV10 on a shifted 2×2 k-mesh, at its own lattice constant. The values of HSE06+rVV10, rev-vdW-DF2, RPBE are single points at those structures, and not their own minima or saddles. HSE06's rVV10 has our DFT code's own fitted damping. RPBE has no dispersion. Each value under energies includes the change that r²SCAN+rVV10 gave on a shifted 4×4 k-mesh. The periodic cell is neutral, with one guest, and the sheet free-standing, with no substrate, metal film or field. Energies are static, with no zero-point or thermal terms, and with collinear spin and no spin–orbit coupling.", "search": "The learned potential PET-MAD-S 1.6 proposed the structures: it dropped the atom on up to ten spots of each face (or of one, where they're alike) and put it at 16 random places in the sheet, all within 2.3 Å of the cell's middle, and relaxed 6 ways through, of which 2 had their minima relaxed in DFT. The minima and tops given here were then relaxed in r²SCAN+rVV10, with every atom free and the cell fixed, the tops by a climbing elastic band. The atom was also dropped on any of the usual sites that those lacked in r²SCAN+rVV10 itself. The path is the lowest over all those hops, which may be joined through copies by symmetry. Hops that looked far lower than the highest weren't climbed. No path was tried on which the atom stays behind in place of one of the sheet's, so a lower route may exist.", "lab_check": "The barriers are unchecked, as we found no measured one for a metal's passage through a known opening. Against related measurements, mostly on supported sheets or bulk crystals, r²SCAN+rVV10 missed two of our marks. Taking a top under the free atom's energy plus 0.3 eV as passable, it gave 4 of 5 reported outcomes (3 of them inferred with DFT's help), but not the only one that was blocked, Au at bilayer silica. For K on graphene it gave a binding 46% (0.46 eV) stronger, and a height just over 7% lower, than those on graphite, against marks of 25% and 7%. It met our marks on 6 bond lengths in graphene's holes (1.2% off on average; 4 are EXAFS fits of N-doped carbon powders) and on adatoms' sites and magnetism (5 of 6 right, but not Co's site).", "known_errors": "The search can miss a lower path or minimum. A second one, with other random starts and twice the effort, moved 5 of 58 random cases' barriers by over 0.1 eV: one down by 0.4 eV (53%), and four up by 8 to 14%. Another learned potential led DFT to a barrier over 0.1 eV lower in 2 of 27 (by 4 to 5%), and to such a deeper minimum in 1 of 28 (by 7% of its binding). Cells about twice as large moved 10 barriers by 0.05 eV on average (1.5% of their mean, but 45% of the smallest), and their binding energies by up to 7%, though the cases that depend most on the k-mesh weren't among them. In 4 cases VASP, on the same structures, differed by up to 0.02 eV in the barrier (at most 8%) and up to 0.13 eV in the binding energy (29% of that one).", "definitions": "A minimum counts if the guest has pulled none of the sheet's atoms from its place, or else only where no other was found. A landing is the lowest such one that an atom dropped from that side relaxed into, which can lie within the sheet, or at which the proposed paths stopped at over 0.5 Å from the middle on that side, if the way from there has the same top. A barrier is the path's top over that landing, so it leaves out the energy to get away again afterwards. The binding energy is the free atom's and the empty sheet's, less that of the deepest minimum that counts, which needn't lie on the path. A height is over the sheet's middle plane, as that lies about the atom. The solid metal is fcc Au.", "empty_sheet": {"cell": "C72", "unstrained_lattice_constant_A": 2.455, "faces_are_alike": true, "widest_straight_channel_radius_to_the_nuclei_A": 1.42, "buckling_A": 0.02, "cell_moment_muB": {"r²SCAN+rVV10": 0.0, "HSE06+rVV10": 0.0, "rev-vdW-DF2": 0.0, "RPBE": 0.0}, "work_function_of_the_upper_face_eV": 4.26}, "free_atom_moment_muB": {"r²SCAN+rVV10": 1.0, "HSE06+rVV10": 1.0, "rev-vdW-DF2": 1.0, "RPBE": 1.0}, "energies": {"barrier_from_above_eV": {"r²SCAN+rVV10": 10.53, "HSE06+rVV10": 11.15, "rev-vdW-DF2": 10.06, "RPBE": 9.91}, "binding_energy_eV": {"r²SCAN+rVV10": 0.5, "HSE06+rVV10": 0.31, "rev-vdW-DF2": 0.37, "RPBE": -0.21}, "top_over_the_free_atom_eV": {"r²SCAN+rVV10": 10.03, "HSE06+rVV10": 10.85, "rev-vdW-DF2": 9.69, "RPBE": 10.12}, "deepest_minimum_over_the_solid_metal_eV": {"r²SCAN+rVV10": 3.31}, "top_over_the_solid_metal_eV": {"r²SCAN+rVV10": 13.84}}, "agreement": {"barrier_from_above": "The 4 functionals span 1.24 eV (12% of r²SCAN+rVV10's value), and agree on the sign.", "binding_energy": "The 4 functionals span 0.71 eV (142% of r²SCAN+rVV10's value), and differ in sign.", "top_over_the_free_atom": "The 4 functionals span 1.16 eV (12% of r²SCAN+rVV10's value), and agree on the sign."}, "rates": {"about": "log₁₀ of the passages a second of an atom at the upper landing, by Arrhenius's law with an assumed, and not calculated, attempt frequency of 10¹³ per second. It leaves out getting away on the far side, and the atom's leaving by easier ways.", "at_100_C": {"r²SCAN+rVV10": -129.2, "HSE06+rVV10": -137.6, "rev-vdW-DF2": -122.9, "RPBE": -120.8, "spread_in_decades": 16.7}, "at_400_C": {"r²SCAN+rVV10": -65.8, "HSE06+rVV10": -70.5, "rev-vdW-DF2": -62.3, "RPBE": -61.2, "spread_in_decades": 9.3}}, "landing_from_above": {"height_A": 2.42, "nearest_neighbours_A": {"C": [2.36]}, "guest_hirshfeld_moment_muB": 0.78, "guest_bader_charge_e": -0.07, "largest_move_of_a_sheet_atom_A": 0.14, "cell_moment_muB": {"r²SCAN+rVV10": 1.0, "HSE06+rVV10": 1.0, "rev-vdW-DF2": 1.0, "RPBE": 1.0}, "work_function_of_the_upper_face_eV": 4.62}, "top_of_the_path": {"height_A": -0.86, "nearest_neighbours_A": {"C": [2.01, 2.01, 2.05, 2.05]}, "guest_hirshfeld_moment_muB": 0.09, "guest_bader_charge_e": 0.45, "sheet_bonds_opened": ["C–C from 1.42 to 3.35 Å", "C–C from 1.42 to 3.35 Å"], "largest_move_of_a_sheet_atom_A": 2.5, "cell_moment_muB": {"r²SCAN+rVV10": 1.0, "HSE06+rVV10": 1.0, "rev-vdW-DF2": 1.0, "RPBE": 1.0}, "work_function_of_the_upper_face_eV": 4.6, "energy_of_bending_the_sheet_alone_eV": 14.49}, "path": {"about": "From above to below, in r²SCAN+rVV10, without the finer mesh. Energies count from the landing from above, and the images' include the smearing's entropy.", "steps": [{"minimum_eV": 0.0, "height_A": 2.42, "nearest_neighbours_A": {"C": [2.36]}}, {"hop": "climbed", "top_eV": 9.16, "images_height_A": [2.42, 2.44, 2.33, 2.03, 1.96, 1.51, 0.99], "images_eV": [0.0, 0.11, 0.59, 4.38, 8.54, 9.16, 8.96], "images_cell_moment_muB": [1.0, 1.0, 1.0, 1.0, 1.0, 1.0, 1.0]}, {"minimum_eV": 8.96, "height_A": 0.99, "nearest_neighbours_A": {"C": [2.01, 2.01, 2.25, 2.25]}}, {"hop": "climbed", "top_eV": 10.54, "images_height_A": [0.99, 0.65, 0.13, -0.86, -1.31, -2.01, -2.46, -2.45, -2.42], "images_eV": [8.96, 9.06, 9.33, 10.54, 10.29, 7.69, 0.94, 0.07, 0.0], "images_cell_moment_muB": [1.0, 1.0, 1.0, 1.0, 1.0, 1.0, 1.0, 1.0, 1.0]}, {"minimum_eV": 0.0, "height_A": -2.42, "nearest_neighbours_A": {"C": [2.36]}}], "higher_paths_tops_eV": [11.54]}, "structures": {"about": "Cartesian positions in Å, from r²SCAN+rVV10, of the guest and of 24 of the sheet's atoms about its way.", "cell": [[14.728, 0.0, 0.0], [-7.364, 12.755, 0.0], [0.0, 0.0, 14.0]], "empty": ["C 0.00 1.42 0.00", "C 1.23 0.71 0.01", "C -1.23 3.54 0.00", "C 0.00 2.83 0.00", "C 2.45 -2.83 0.00", "C 1.23 -0.71 0.01", "C 2.45 -1.42 0.01", "C 2.45 1.42 0.01", "C 3.68 0.71 0.01", "C 1.23 3.54 0.00", "C 2.45 2.83 0.01", "C 3.68 -0.71 0.01", "C -3.68 0.71 0.00", "C -2.45 -2.83 0.00", "C -1.23 -3.54 0.00", "C -3.68 -0.71 0.00", "C -2.45 -1.42 0.00", "C -2.45 1.42 0.00", "C -1.23 0.71 0.00", "C -2.45 2.83 -0.01", "C 0.00 -2.83 0.01", "C 1.23 -3.54 0.00", "C -1.23 -0.71 0.00", "C 0.00 -1.42 0.01"], "landing_from_above": ["Au -1.23 -0.71 2.50", "C 0.00 1.42 0.03", "C 1.23 0.71 0.02", "C -1.23 3.54 0.00", "C 0.00 2.84 0.00", "C 2.46 -2.84 0.00", "C 1.23 -0.71 0.03", "C 2.46 -1.42 0.00", "C 2.45 1.42 0.00", "C 3.68 0.71 -0.01", "C 1.23 3.54 -0.01", "C 2.45 2.83 -0.01", "C 3.68 -0.71 -0.01", "C -3.68 0.71 0.02", "C -2.46 -2.84 0.03", "C -1.23 -3.54 0.02", "C -3.69 -0.71 0.03", "C -2.47 -1.42 0.06", "C -2.46 1.42 0.03", "C -1.23 0.72 0.06", "C -2.46 2.84 0.00", "C 0.00 -2.84 0.02", "C 1.23 -3.54 0.00", "C -1.23 -0.71 0.14", "C 0.01 -1.42 0.06"], "top_of_the_path": ["Au -0.29 -0.50 -1.50", "C 0.09 1.59 0.18", "C 1.33 0.87 0.18", "C -1.21 3.61 0.32", "C 0.04 2.95 0.48", "C 2.39 -2.77 -0.46", "C 1.35 -0.42 -0.34", "C 2.43 -1.30 -0.29", "C 2.54 1.50 0.48", "C 3.73 0.75 0.32", "C 1.27 3.63 0.66", "C 2.51 2.91 0.66", "C 3.68 -0.65 0.04", "C -3.60 0.68 -0.46", "C -2.54 -2.99 -0.48", "C -1.32 -3.69 -0.48", "C -3.69 -0.75 -0.66", "C -2.68 -1.72 -1.16", "C -2.34 1.46 -0.29", "C -1.03 0.96 -0.34", "C -2.40 2.86 0.04", "C -0.15 -3.18 -1.16", "C 1.19 -3.57 -0.66", "C -1.78 -1.71 -2.22", "C -0.59 -2.40 -2.22"]}, "run_times": ["relaxation with r²SCAN+rVV10 in our DFT code (2 atoms): 4 s on 8 vCPUs (AMD EPYC).", "starting structures, relaxed by the learned potential PET-MAD-S 1.6 (72 atoms): 62 s on 4 vCPUs (AMD EPYC).", "r²SCAN+rVV10 relaxations in our DFT code, with searches for lower electronic states, 9 runs (72 to 73 atoms): 69 to 217 s each on 16 vCPUs (AMD EPYC).", "a search for resting places and paths, by the learned potential PET-MAD-S 1.6 (73 atoms): 875 s on 8 vCPUs (AMD EPYC).", "r²SCAN+rVV10 climbing elastic band in our DFT code, with a search for lower electronic states at its top, 4 runs (73 atoms): 701 to 1,207 s each on 16 vCPUs (AMD EPYC).", "single points in our DFT code, with searches for lower electronic states, by r²SCAN+rVV10, rev-vdW-DF2, RPBE, 4 runs (1 to 73 atoms): 47 to 449 s each on 16 vCPUs (AMD EPYC).", "HSE06+rVV10 single point in our DFT code, started from r²SCAN+rVV10's, with searches for lower electronic states, 4 runs (1 to 73 atoms): 10 to 34 s each on one H200.", "single points in our DFT code, with searches for lower electronic states, by r²SCAN+rVV10 (72 atoms): 182 s on 16 vCPUs (AMD EPYC).", "r²SCAN+rVV10 relaxation of the solid metal in our DFT code (1 atoms): 17 s on 8 vCPUs (AMD EPYC)."]}